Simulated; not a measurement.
{"molecule": "W(O)Et4", "what": "How tetraethyloxotungsten ionises, takes up an electron and breaks into ions, in the gas", "formula": "C8H20OW", "ligands": {"Et": "ethyl"}, "about": "Each species is calculated as one molecule in vacuum, in its lowest form found. Molecules are chosen to fill series, and some have never been made.", "series": ["The ions of W(O)X4, in the gas", "Ions by the loss of O from W(O)X4, in the gas", "Ions by the loss of X from W(O)X4, in the gas"], "method": {"program": "PySCF 2.15.1, with density fitting. Our own code converges most of its orbitals, by direct minimisation, moves the atoms, and does some of its sums in a faster order.", "structures": "Relaxed in ωB97X-D3(BJ) and def2-TZVP (def2-SVP on C and H past 12 atoms), with core potentials beyond Kr, and with diffuse s and p functions for an anion. Differences of its forces gave the harmonic vibrations. Hirshfeld's charges and spins rest on spherical, spin-restricted Hartree–Fock atoms in their ground configurations, with fractional fillings.", "search": "A neutral's shapes, conformers and spins were searched with the learned potential OrbMol-v2, and then with DFT. Each ion was relaxed in its likely spins, first in def2-SVP, from the neutral's structure, from forms that the potential proposed and, with up to 8 atoms, from stretched and bent ones. It's the lowest form that any start reached, even if its bonds changed. Other isomers weren't searched for, and may lie lower. For WEt4⁻, a low form with other bonds that the search had passed over was then tried in ωB97M-V. Whatever its spin, such a further form is given only if, with the shared terms, it's over 0.05 eV below the first in ωB97M-V, and below it in another functional too.", "energies": "Differences of single points on those structures, with all electrons and scalar relativity (X2C), in x2c-TZVPPall with diffuse s, p and d functions (on H, x2c-TZVPall with a diffuse s). Each electronic state is the lowest found in ωB97X-D3(BJ), and the other methods start from it. Open shells are unrestricted, and so is a singlet where that was found to lower it. The main method is ωB97M-V, whose VV10 term is added after convergence, and B2GP-PLYP is a double hybrid. Each species has the spin that is lowest in ωB97M-V, unless all three other functionals put another lower. PBE0, and r²SCAN more so, tend to spread a hole or an extra electron too widely, which makes such ions too stable. An anion counts only if it holds its electron, in ωB97M-V and at its own structure, since the energy of one that doesn't depends on the basis.", "shared_terms": "Every method's value includes the same spin–orbit shift, from two-component X2C with Boettger's screening, in a split-valence basis, with 30% exact and 70% non-collinear Slater exchange, whose spin part is scaled where a transition metal's spin would otherwise change. In tests that scaling itself lowered a state by up to 0.14 eV (2% of an ionisation energy), and which states had it isn't recorded. The shift can also miss much of a degenerate level's lowering, which matters most in small radicals of heavy metals. Adiabatic values and thresholds are for 0 K, with the same unscaled zero-point energies. Vertical ones have none. An affinity is positive where the anion lies below the neutral.", "neutrals_whose_search_was_refined_in_PBE0-D3(BJ)_in_dft": ["W(O)Et4", "WEt4", "W(O)Et3", "C2H5"]}, "checks_against_measurements": ["On 24 measured vertical ionisation energies of transition metals' compounds (d⁰ and d¹⁰ halides and oxides, metallocenes and two carbonyls), ωB97M-V is off by a mean of 0.22 eV (2.3%), which passes the limit of 5% that was set beforehand, as do its trends. It had no case like this one, so this counts as unchecked.", "On 23 measured adiabatic ionisation energies of transition metals' compounds (small oxides, carbonyls, Cp compounds and three monofluorides), ωB97M-V is off by a mean of 0.22 eV (2.9%), which passes the limit of 5% that was set beforehand, as do its trends. It had no case like this one, so this counts as unchecked.", "On 36 measured adiabatic electron affinities of transition metals' compounds (mostly oxides and carbonyls, with only two halides), ωB97M-V is off by a mean of 0.20 eV (9.8%), which passes the limit of 12% that was set beforehand, as do its trends. It had no case like this one, so this counts as unchecked.", "On 14 measured vertical detachment energies (two thirds of them of metal halides' closed-shell anions), ωB97M-V is off by a mean of 0.13 eV (2.7%), but that is too few to judge. It gave no value for 1 more. Its mean signed error is -2.0%, and its largest is 0.22 eV. Its differences between related molecules are 17% off, and 5 of the 5 that are clearly not zero have the right sign. The other methods' mean errors are PBE0-D3(BJ) 11.1% on 14, r²SCAN-D4 15.0% on 14, B2GP-PLYP-D3(BJ) 5.4% on 14, CCSD(T) 1.2% on 14.", "On 16 measured thresholds of dissociative ionisation (of halomethanes, three hydrides and three carbonyls), ωB97M-V is off by a mean of 0.25 eV (2.1%), which passes the limit of 3% that was set beforehand, as do its trends. It had no case like this one, so this counts as unchecked.", "Vertical affinities and the other thresholds have no check of their own."], "check_of_the_search": "120 of these molecules, of up to 25 atoms, were drawn at random and calculated again from other starts, with twice the search. Of 63 main-group ones, 59 kept their ionisation energies and adiabatic affinity within 0.05 eV (about 0.5% of an ionisation energy), and in 1 a value changed by over 0.2 eV or only one search found the ion. Of 57 with a transition metal, 54 kept their ionisation energies and adiabatic affinity within 0.05 eV (about 0.5% of an ionisation energy), and in none a value changed by over 0.2 eV or only one search found the ion.", "check_in_a_second_code": "Psi4 1.11 repeated ωB97M-V's single points for 56 small molecules drawn at random, from its own first guess and with no search for the electronic state. Of 99 adiabatic ionisation energies and affinities, 88 agree within 0.02 eV (about 0.2% of an ionisation energy, or 1% of an affinity), and 9 differ by over 0.1 eV. In 8 of those Psi4's total energies are the higher, as they would be if it stopped in a higher state. The median difference is 0.3 meV. ", "ionisation": {"vertical_ionisation_energy": {"eV": {"ωB97M-V": 8.58, "PBE0-D3(BJ)": 8.27, "r²SCAN-D4": 8.07, "B2GP-PLYP-D3(BJ)": 8.38}, "agreement": "They agree on its sign, and span 0.51 eV (6% of ωB97M-V's).", "of_which_eV": {"spin–orbit": -0.04}}, "adiabatic_ionisation_energy": {"the_ion_is": "rearranged", "eV": {"ωB97M-V": 6.88, "PBE0-D3(BJ)": 6.86, "r²SCAN-D4": 7.01, "B2GP-PLYP-D3(BJ)": 7.02}, "agreement": "They agree on its sign, and span 0.16 eV (2% of ωB97M-V's).", "of_which_eV": {"zero-point": 0.08, "spin–orbit": 0.0}}, "the_ion's_relaxation_from_the_neutral's_structure_in_ωB97M-V_eV": -1.81, "the_orbital_that_is_emptied_in_ωB97M-V": {"percent_on": {"C 2p": 54, "W 5d": 19, "O 2p": 13, "H 1s": 8}, "rms_radius_Å": 2.1, "without_that_electron_it_is_a": "doublet"}, "notes": ["W(O)Et4⁺ has 1 new W–H contact at a bonding distance (2.11 Å) and 1 new C–C contact at a bonding distance (1.53 Å).", "A spectrum is unlikely to show the adiabatic value, since that form is so unlike the neutral, and a barrier may lie between them.", "In the search's def2-SVP, the lowest form with the neutral's bonds is a doublet 0.9 eV higher, which may not be a minimum."]}, "attachment": {"vertical_electron_affinity": {"eV": {"ωB97M-V": 0.76, "PBE0-D3(BJ)": 0.58, "r²SCAN-D4": 0.47, "B2GP-PLYP-D3(BJ)": 0.46}, "agreement": "They agree on its sign, and span 0.30 eV (39% of ωB97M-V's).", "of_which_eV": {"spin–orbit": 0.02}}, "adiabatic_electron_affinity": {"eV": {"ωB97M-V": 1.93, "PBE0-D3(BJ)": 1.69, "r²SCAN-D4": 1.56, "B2GP-PLYP-D3(BJ)": 1.61}, "agreement": "They agree on its sign, and span 0.37 eV (19% of ωB97M-V's).", "of_which_eV": {"zero-point": 0.08, "spin–orbit": -0.01}}, "anion's_vertical_detachment_energy": {"eV": {"ωB97M-V": 2.15, "PBE0-D3(BJ)": 2.0, "r²SCAN-D4": 1.89, "B2GP-PLYP-D3(BJ)": 1.95}, "agreement": "They agree on its sign, and span 0.26 eV (12% of ωB97M-V's).", "of_which_eV": {"spin–orbit": -0.01}}, "the_ion's_relaxation_from_the_neutral's_structure_in_ωB97M-V_eV": -1.12, "the_extra_electron's_orbital_in_the_relaxed_anion_in_ωB97M-V": {"percent_on": {"W 5d": 89, "H 1s": 8}, "rms_radius_Å": 1.5, "without_that_electron_it_is_a": "singlet"}}, "breaking": {"a_threshold_is": "The least energy that an electron has to bring, for two parts at rest in their lowest forms. An ion can appear later than that, since no barrier or rate of breaking is calculated, and attachment happens only at the molecule's resonances, which aren't calculated either. A negative threshold means that the step gives out energy. To break a bond into neutrals or an ion pair, an electron usually has to excite the molecule first, which can take several eV more than the energy given. Only the breaks that are listed were calculated, and another, such as one within a ligand or the loss of H2 or HX, may need less.", "breaks": [{"parts": [{"species": "WEt4", "name": "tetraethyltungsten", "spins": {"WEt4": "triplet", "WEt4⁺": "doublet", "WEt4⁻": "doublet"}, "in_ωB97M-V_eV": {"adiabatic ionisation energy, to WEt4⁺ (rearranged)": 6.12, "adiabatic electron affinity": 0.25}, "notes": ["WEt4⁺ has 1 new W–C contact at a bonding distance (2.49 Å) and 2 new W–H contacts at a bonding distance (2.16, 2.21 Å)."]}, {"species": "O", "name": "oxygen atom", "spins": {"O": "triplet", "O⁺": "quartet", "O⁻": "doublet"}, "in_ωB97M-V_eV": {"adiabatic ionisation energy": 13.79, "adiabatic electron affinity": 1.47}}], "thresholds": [{"bond dissociation energy at 0 K": "W(O)Et4 → WEt4 + O", "eV": {"ωB97M-V": 6.33, "PBE0-D3(BJ)": 6.24, "r²SCAN-D4": 6.58, "B2GP-PLYP-D3(BJ)": 6.73}, "agreement": "They agree on its sign, and span 0.49 eV (8% of ωB97M-V's).", "of_which_eV": {"zero-point": -0.23, "spin–orbit": 0.03}}, {"dissociative ionisation": "e⁻ + W(O)Et4 → WEt4⁺ (rearranged) + O + 2 e⁻", "eV": {"ωB97M-V": 12.45, "PBE0-D3(BJ)": 12.29, "r²SCAN-D4": 12.6, "B2GP-PLYP-D3(BJ)": 12.75}, "agreement": "They agree on its sign, and span 0.46 eV (4% of ωB97M-V's).", "of_which_eV": {"zero-point": -0.19, "spin–orbit": 0.01}, "dissociation_energy_of_W(O)Et4⁺_into_these_in_ωB97M-V_eV": 5.57}, {"dissociative ionisation": "e⁻ + W(O)Et4 → WEt4 + O⁺ + 2 e⁻", "eV": {"ωB97M-V": 20.12, "PBE0-D3(BJ)": 20.07, "r²SCAN-D4": 20.27, "B2GP-PLYP-D3(BJ)": 20.37}, "agreement": "They agree on its sign, and span 0.30 eV (1% of ωB97M-V's).", "of_which_eV": {"zero-point": -0.23, "spin–orbit": 0.03}, "dissociation_energy_of_W(O)Et4⁺_into_these_in_ωB97M-V_eV": 13.24}, {"dissociative attachment": "e⁻ + W(O)Et4 → WEt4⁻ + O", "eV": {"ωB97M-V": 6.08, "PBE0-D3(BJ)": 6.12, "r²SCAN-D4": 6.46, "B2GP-PLYP-D3(BJ)": 6.48}, "agreement": "They agree on its sign, and span 0.40 eV (7% of ωB97M-V's).", "of_which_eV": {"zero-point": -0.33, "spin–orbit": 0.0}, "dissociation_energy_of_W(O)Et4⁻_into_these_in_ωB97M-V_eV": 8.01}, {"dissociative attachment": "e⁻ + W(O)Et4 → WEt4 + O⁻", "eV": {"ωB97M-V": 4.86, "PBE0-D3(BJ)": 4.88, "r²SCAN-D4": 5.09, "B2GP-PLYP-D3(BJ)": 5.35}, "agreement": "They agree on its sign, and span 0.49 eV (10% of ωB97M-V's).", "of_which_eV": {"zero-point": -0.23, "spin–orbit": 0.02}, "dissociation_energy_of_W(O)Et4⁻_into_these_in_ωB97M-V_eV": 6.79}, {"ion pair": "e⁻ + W(O)Et4 → WEt4⁺ (rearranged) + O⁻ + e⁻", "eV": {"ωB97M-V": 10.98, "PBE0-D3(BJ)": 10.92, "r²SCAN-D4": 11.11, "B2GP-PLYP-D3(BJ)": 11.37}, "agreement": "They agree on its sign, and span 0.45 eV (4% of ωB97M-V's).", "of_which_eV": {"zero-point": -0.19, "spin–orbit": 0.0}}]}, {"parts": [{"species": "W(O)Et3", "name": "triethyloxotungsten", "spins": {"W(O)Et3": "doublet", "W(O)Et3⁺": "singlet", "W(O)Et3⁻": "triplet"}, "in_ωB97M-V_eV": {"adiabatic ionisation energy": 6.31, "adiabatic electron affinity": 0.92}}, {"species": "C2H5", "name": "ethyl radical", "spins": {"C2H5": "doublet", "C2H5⁺": "singlet", "C2H5⁻": "singlet"}, "in_ωB97M-V_eV": {"adiabatic ionisation energy": 7.99, "adiabatic electron affinity": -0.24}}], "thresholds": [{"bond dissociation energy at 0 K": "W(O)Et4 → W(O)Et3 + C2H5", "eV": {"ωB97M-V": 1.74, "PBE0-D3(BJ)": 1.72, "r²SCAN-D4": 1.71, "B2GP-PLYP-D3(BJ)": 1.92}, "agreement": "They agree on its sign, and span 0.21 eV (12% of ωB97M-V's).", "of_which_eV": {"zero-point": -0.24, "spin–orbit": 0.01}}, {"dissociative ionisation": "e⁻ + W(O)Et4 → W(O)Et3⁺ + C2H5 + 2 e⁻", "eV": {"ωB97M-V": 8.05, "PBE0-D3(BJ)": 7.85, "r²SCAN-D4": 7.71, "B2GP-PLYP-D3(BJ)": 7.97}, "agreement": "They agree on its sign, and span 0.34 eV (4% of ωB97M-V's).", "of_which_eV": {"zero-point": -0.21, "spin–orbit": -0.01}, "dissociation_energy_of_W(O)Et4⁺_into_these_in_ωB97M-V_eV": 1.17}, {"dissociative ionisation": "e⁻ + W(O)Et4 → W(O)Et3 + C2H5⁺ + 2 e⁻", "eV": {"ωB97M-V": 9.74, "PBE0-D3(BJ)": 9.89, "r²SCAN-D4": 9.99, "B2GP-PLYP-D3(BJ)": 10.01}, "agreement": "They agree on its sign, and span 0.27 eV (3% of ωB97M-V's).", "of_which_eV": {"zero-point": -0.21, "spin–orbit": 0.01}, "dissociation_energy_of_W(O)Et4⁺_into_these_in_ωB97M-V_eV": 2.86}, {"dissociative attachment": "e⁻ + W(O)Et4 → W(O)Et3⁻ + C2H5", "eV": {"ωB97M-V": 0.83, "PBE0-D3(BJ)": 0.92, "r²SCAN-D4": 0.95, "B2GP-PLYP-D3(BJ)": 1.2}, "agreement": "They agree on its sign, and span 0.37 eV (45% of ωB97M-V's).", "of_which_eV": {"zero-point": -0.31, "spin–orbit": 0.02}, "dissociation_energy_of_W(O)Et4⁻_into_these_in_ωB97M-V_eV": 2.76}, {"dissociative attachment": "e⁻ + W(O)Et4 → W(O)Et3 + C2H5⁻", "eV": {"ωB97M-V": 1.99, "PBE0-D3(BJ)": 2.11, "r²SCAN-D4": 2.15, "B2GP-PLYP-D3(BJ)": 2.26}, "agreement": "They agree on its sign, and span 0.27 eV (14% of ωB97M-V's).", "of_which_eV": {"zero-point": -0.28, "spin–orbit": 0.01}, "dissociation_energy_of_W(O)Et4⁻_into_these_in_ωB97M-V_eV": 3.92}, {"ion pair": "e⁻ + W(O)Et4 → W(O)Et3⁺ + C2H5⁻ + e⁻", "eV": {"ωB97M-V": 8.29, "PBE0-D3(BJ)": 8.24, "r²SCAN-D4": 8.14, "B2GP-PLYP-D3(BJ)": 8.31}, "agreement": "They agree on its sign, and span 0.17 eV (2% of ωB97M-V's).", "of_which_eV": {"zero-point": -0.25, "spin–orbit": -0.01}}]}], "notes": ["In ωB97M-V the lowest dissociative ionisation here is e⁻ + W(O)Et4 → W(O)Et3⁺ + C2H5 + 2 e⁻, at 8.05 eV. It's the lowest in the other methods too.", "In ωB97M-V the lowest dissociative attachment here is e⁻ + W(O)Et4 → W(O)Et3⁻ + C2H5, at 0.83 eV. It's the lowest in the other methods too."]}, "structures": [{"species": "W(O)Et4", "spin": "singlet", "in_ωB97X-D3(BJ)": {"parts": [{"part": "W", "count": 1, "Hirshfeld_charge_e": 0.66}, {"part": "O", "count": 1, "distances_Å": {"W–O": 1.69}, "Hirshfeld_charge_e": -0.32}, {"part": "Et", "count": 2, "distances_Å": {"W–C": 2.139}, "Hirshfeld_charge_e": -0.07}, {"part": "Et", "count": 1, "distances_Å": {"W–C": 2.199}, "Hirshfeld_charge_e": -0.11}, {"part": "Et", "count": 1, "distances_Å": {"W–C": 2.121}, "Hirshfeld_charge_e": -0.09}], "angles_degrees": {"C–W–C": [75, 104, 117, 146], "C–W–O": [92, 93, 117, 126]}, "zero_point_energy_eV": 7.207, "atoms_Å": "W 0.000 0.000 0.000; O 0.097 1.507 -0.759; C 2.381 1.171 1.247; C 1.008 0.710 1.748; H 2.303 2.109 0.677; H 3.077 1.335 2.087; H 2.865 0.429 0.587; H 1.105 -0.109 2.480; H 0.467 1.528 2.244; C -0.935 -1.990 1.881; C -1.329 -0.518 1.674; H -1.124 -2.608 0.985; H 0.132 -2.110 2.139; H -1.505 -2.456 2.702; H -1.155 0.039 2.606; H -2.405 -0.456 1.460; C 2.210 -1.183 -1.902; C 1.277 -1.525 -0.736; H 2.826 -2.046 -2.204; H 1.643 -0.854 -2.786; H 2.895 -0.362 -1.639; H 0.606 -2.369 -0.995; H 1.849 -1.880 0.144; C -1.615 -0.411 -2.414; C -1.888 -0.438 -0.906; H -0.720 -0.993 -2.696; H -2.456 -0.849 -2.978; H -1.460 0.617 -2.772; H -2.235 -1.432 -0.581; H -2.666 0.286 -0.627"}}, {"species": "W(O)Et4⁺", "spin": "doublet", "⟨S²⟩_in_ωB97M-V": 0.76, "starts_relaxed": {"by the learned potential": 34, "by DFT": 4}, "in_ωB97X-D3(BJ)": {"parts": [{"part": "W", "count": 1, "Hirshfeld_charge_e": 0.7, "Hirshfeld_spin": 0.85}, {"part": "O", "count": 1, "distances_Å": {"W–O": 1.662}, "Hirshfeld_charge_e": -0.24, "Hirshfeld_spin": -0.03}, {"part": "Et", "count": 1, "distances_Å": {"W–C": 3.172}, "Hirshfeld_charge_e": 0.22, "Hirshfeld_spin": 0.04}, {"part": "Et", "count": 1, "distances_Å": {"W–C": 2.597}, "Hirshfeld_charge_e": 0.29, "Hirshfeld_spin": 0.03}, {"part": "Et", "count": 2, "distances_Å": {"W–C": 2.096}, "Hirshfeld_charge_e": 0.01, "Hirshfeld_spin": 0.05}], "angles_degrees": {"C–W–C": [29, 96, 99, 119, 124, 126], "C–W–O": [99, 105, 108, 123]}, "zero_point_energy_eV": 7.283, "atoms_Å": "W 0.000 0.000 0.000; O -0.303 1.453 -0.748; C 1.721 1.036 1.949; C 0.718 0.615 3.028; H 1.299 1.763 1.229; H 2.584 1.560 2.385; H 2.175 0.177 1.413; H 1.252 0.143 3.868; H 0.222 1.508 3.436; C 0.200 -1.750 2.109; C -0.347 -0.380 2.545; H -0.603 -2.468 1.894; H 0.903 -1.769 1.245; H 0.815 -2.153 2.926; H -1.075 -0.570 3.350; H -1.079 0.087 1.815; C 1.715 -0.274 -2.546; C 1.424 -0.958 -1.204; H 2.451 -0.852 -3.125; H 0.803 -0.182 -3.154; H 2.118 0.739 -2.399; H 1.068 -1.995 -1.359; H 2.358 -1.041 -0.611; C -1.985 -1.020 -2.116; C -1.695 -1.053 -0.614; H -1.156 -1.450 -2.697; H -2.891 -1.599 -2.352; H -2.144 0.013 -2.461; H -1.508 -2.092 -0.275; H -2.568 -0.690 -0.039"}}, {"species": "W(O)Et4⁻", "spin": "doublet", "⟨S²⟩_in_ωB97M-V": 0.76, "starts_relaxed": {"by the learned potential": 34, "by DFT": 3}, "in_ωB97X-D3(BJ)": {"parts": [{"part": "W", "count": 1, "Hirshfeld_charge_e": 0.53, "Hirshfeld_spin": 0.87}, {"part": "O", "count": 1, "distances_Å": {"W–O": 1.711}, "Hirshfeld_charge_e": -0.41, "Hirshfeld_spin": -0.02}, {"part": "Et", "count": 2, "distances_Å": {"W–C": 2.221}, "Hirshfeld_charge_e": -0.29, "Hirshfeld_spin": 0.04}, {"part": "Et", "count": 2, "distances_Å": {"W–C": 2.2}, "Hirshfeld_charge_e": -0.28, "Hirshfeld_spin": 0.03}], "angles_degrees": {"C–W–C": [82, 83, 86, 133, 145], "C–W–O": [107, 108, 113, 114]}, "zero_point_energy_eV": 7.129, "atoms_Å": "W 0.000 0.000 0.000; O 0.062 1.616 -0.559; C 2.699 0.731 1.390; C 1.502 -0.207 1.622; H 2.380 1.787 1.401; H 3.496 0.618 2.152; H 3.167 0.558 0.406; H 1.871 -1.249 1.688; H 1.066 0.020 2.615; C -1.345 -1.692 2.265; C -1.430 -0.288 1.647; H -1.526 -2.478 1.512; H -0.346 -1.883 2.693; H -2.081 -1.855 3.077; H -1.229 0.463 2.435; H -2.467 -0.111 1.301; C 1.129 -2.821 -0.684; C 1.385 -1.350 -1.045; H 1.878 -3.512 -1.119; H 1.152 -2.979 0.409; H 0.139 -3.159 -1.031; H 2.433 -1.102 -0.791; H 1.297 -1.221 -2.140; C -1.421 -1.251 -2.647; C -1.606 -1.015 -1.143; H -0.639 -2.000 -2.855; H -2.346 -1.607 -3.146; H -1.113 -0.323 -3.160; H -1.886 -1.965 -0.648; H -2.485 -0.356 -0.997"}}], "run_times": ["ωB97X-D3(BJ) relaxations of a neutral species, with its vibrations, and its single points in four functionals and with spin–orbit coupling, and its ions at that structure, its Hartree–Fock orbitals and its dipole in small fields, in PySCF, 2 runs (29 to 30 atoms): 2,473 to 4,032 s each on 16 vCPUs (AMD EPYC).", "search over the ions' shapes, conformers and spins, with the learned potential OrbMol-v2, 4 runs (7 to 30 atoms): 40 to 366 s each on 4 vCPUs (AMD EPYC).", "ωB97X-D3(BJ) relaxations of a cation, with its vibrations, and its single points in four functionals and with spin–orbit coupling, in PySCF, 2 runs (29 to 30 atoms): 2,175 to 2,535 s each on 16 vCPUs (AMD EPYC).", "ωB97X-D3(BJ) relaxations of an anion, with its vibrations, and its single points in four functionals and with spin–orbit coupling, in PySCF, 2 runs (29 to 30 atoms): 2,184 to 3,324 s each on 16 vCPUs (AMD EPYC).", "ωB97X-D3(BJ) relaxations of an anion, with its vibrations, and its single points in four functionals and with spin–orbit coupling, in PySCF, 2 runs (23 to 29 atoms): 2,024 to 2,860 s each on 8 vCPUs (AMD EPYC).", "ωB97X-D3(BJ) relaxations of a neutral species, with its vibrations, and its single points in four functionals and with spin–orbit coupling, and its ions at that structure, its Hartree–Fock orbitals and its dipole in small fields, in PySCF, 2 runs (1 to 7 atoms): 36 to 108 s each on 4 vCPUs (AMD EPYC).", "ωB97X-D3(BJ) relaxations of a cation, with its vibrations, and its single points in four functionals and with spin–orbit coupling, in PySCF, 2 runs (1 to 7 atoms): 7 to 83 s each on 4 vCPUs (AMD EPYC).", "ωB97X-D3(BJ) relaxations of an anion, with its vibrations, and its single points in four functionals and with spin–orbit coupling, in PySCF, 2 runs (1 to 7 atoms): 10 to 101 s each on 4 vCPUs (AMD EPYC, Intel Xeon).", "ωB97X-D3(BJ) relaxations of a neutral species, with its vibrations, and its single points in four functionals and with spin–orbit coupling, and its ions at that structure, its Hartree–Fock orbitals and its dipole in small fields, in PySCF (23 atoms): 2,473 s on 8 vCPUs (AMD EPYC).", "ωB97X-D3(BJ) relaxations of a cation, with its vibrations, and its single points in four functionals and with spin–orbit coupling, in PySCF (23 atoms): 1,212 s on 8 vCPUs (AMD EPYC)."]}